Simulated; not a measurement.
{"reaction": "[GaMe2(OtBu)]2 → 2 GaMe2(OtBu)", "what": "Splitting the dimer of (tert-butoxo)dimethylgallium, in the gas", "ligands": {"Me": "methyl", "OtBu": "tert-butoxo"}, "about": "Each species is calculated as one uncharged molecule in vacuum, in its lowest form found, whatever its form in a real solid, liquid or vapour. Molecules are chosen to fill series, and some have never been made.", "series": ["Splitting the dimer of MMe2(OtBu), in the gas", "Splitting the dimer of Ga(OtBu)Z2, in the gas", "Splitting the dimer of GaMe2Z, in the gas"], "method": {"program": "The DFT code, in Gaussian basis sets, with all electrons and scalar relativity (X2C).", "structures": "Shapes, conformers and spins were searched with the learned potential OrbMol-v2. The lowest few of each spin were then relaxed in PBE0-D3(BJ), which also gave the harmonic vibrations. That used x2c-TZVPPall on C and H, and the energies' basis on other atoms.", "energies": "Single points on those structures, each with a search for lower electronic states, in x2c-TZVPPall (quadruple zeta from K on) with added diffuse functions, and with no counterpoise correction. Open shells are unrestricted, and so is a singlet where that lowers it. Each species has the spin that is lowest in ωB97M-V, which is the main method. ωB97M(2) is a double hybrid.", "thermal_terms": "An ideal gas at 1 bar, of rigid rotors with PBE0-D3(BJ)'s unscaled harmonic vibrations. The entropy of modes under about 100 cm⁻¹ is damped by Grimme's formula. Only one conformer counts, so entropies and free energies of floppy molecules are rough. All the methods share these terms, and the spin–orbit shift.", "charges_and_bond_orders": "Intrinsic charges and spin populations come from the DFT code's own form of intrinsic atomic orbitals, and bond orders are Wiberg–Mayer indices in similar orbitals.", "spin_orbit_coupling": "Only degenerate radicals' first-order lowering is counted, from their PBE0 orbitals, or for a free atom from the DFT code's built-in PBE atom."}, "check_against_measurements": "This reaction counts as unchecked, as the check had too few cases like it. On 20 measured enthalpies of splitting dimers (halides of Li, Na, K, Al, Ga, In, Sn and Fe, and Al2Me6), ωB97M-V is off by a mean of 5 kJ/mol (3.1%), and passes the marks that were set beforehand.", "check_of_the_search": "Of 139 random reactions that were searched again, with 2.5 times the effort and other random starts, 0 of 263 species and 2 of 32 saddles came out over 4 kJ/mol lower. The largest fall in a barrier was 41 kJ/mol (13%). The reaction enthalpies moved by a mean of 0.1 kJ/mol (0.04%). That leaves out 1 whose repeat hadn't ended.", "products_less_reactants": {"enthalpy_at_298_K_kJ_per_mol": {"ωB97M-V": 204.1, "PBE0-D3(BJ)": 194.5, "r²SCAN-D4": 198.7, "ωB97M(2)": 200.7}, "agreement": "The 4 values agree on its sign. They span 10 kJ/mol, or 5% of ωB97M-V's.", "its_parts_kJ_per_mol": {"ωB97M-V electronic energy": 210.8, "spin–orbit shift": 0.0, "PBE0-D3(BJ) zero-point energy": -8.2, "heating to 298 K": 1.4}, "PBE0-D3(BJ)_entropy_at_298_K_J_per_mol_K": 237, "ωB97M-V_Gibbs_energy_at_1_bar_kJ_per_mol": {"298 K": 133, "500 K": 87, "700 K": 42}, "D3(BJ)_dispersion's_part_of_PBE0's_value_kJ_per_mol": 41.3}, "ceilings_on_the_rate": {"method": "A rough ceiling, as no path was searched: the equilibrium constant, times the rate at which the two products would rejoin if every collision of hard spheres 5 Å across did so, and at most kT/h. A barrier to rejoining, a change of spin or the need to line up makes the real rate lower, perhaps by powers of ten. It's the forward rate alone, in the high-pressure limit, so a small molecule at a reactor's pressure can be far slower, and a surface far faster. The rates aren't checked against measurements, and an error of 10 kJ/mol changes one 8-fold at 300 °C. The methods share their entropies, whose error can be tenfold too, and isn't in the spread.", "200 °C": {"log10_of_the_rate_per_s": {"ωB97M-V": -0.9, "PBE0-D3(BJ)": 0.1, "r²SCAN-D4": -0.4, "ωB97M(2)": -0.6}, "spread_across_methods_in_powers_of_ten": 1.1, "in_ωB97M-V": {"set_by": "the products' parting", "ΔH_kJ_per_mol": 202, "log10_of_the_prefactor_of_exp(−ΔH/RT)_per_s": 21.3}}, "300 °C": {"log10_of_the_rate_per_s": {"ωB97M-V": 2.9, "PBE0-D3(BJ)": 3.7, "r²SCAN-D4": 3.3, "ωB97M(2)": 3.2}, "spread_across_methods_in_powers_of_ten": 0.9, "in_ωB97M-V": {"set_by": "the products' parting", "ΔH_kJ_per_mol": 200, "log10_of_the_prefactor_of_exp(−ΔH/RT)_per_s": 21.1}}, "400 °C": {"log10_of_the_rate_per_s": {"ωB97M-V": 5.5, "PBE0-D3(BJ)": 6.3, "r²SCAN-D4": 5.9, "ωB97M(2)": 5.8}, "spread_across_methods_in_powers_of_ten": 0.7, "in_ωB97M-V": {"set_by": "the products' parting", "ΔH_kJ_per_mol": 199, "log10_of_the_prefactor_of_exp(−ΔH/RT)_per_s": 20.9}}}, "species": [{"species": "[GaMe2(OtBu)]2", "name": "(tert-butoxo)dimethylgallium dimer", "formula": "C12H30Ga2O2", "spin": "singlet", "starts_relaxed": {"by the learned potential": 64, "by DFT, until clearly higher": 1}, "in_PBE0-D3(BJ)": {"bonds_to_the_centre": [{"ligand": "Me", "count": 4, "distances_Å": {"Ga–C": 1.961}, "bond_order": 0.85, "relaxed_force_constant_N_per_m": 231, "ligand's_intrinsic_charge_e": -0.32}, {"ligand": "OtBu", "count": 2, "binds": "bridging", "distances_Å": {"Ga–O": [1.954, 1.954]}, "sum_of_those_bonds'_orders": 0.99, "ligand's_intrinsic_charge_e": -0.32}], "angles_degrees": {"C–Ga–C": [127], "C–Ga–O": [109, 111], "O–Ga–O": [79]}, "distance_between_the_centres_Å": 3.013, "bond_order_between_the_centres": 0.03, "centre's_charge_e": {"intrinsic": 0.95, "Bader": 1.56}, "dipole_moment_D": 0.04, "highest_filled_level_eV": -6.77, "orbital_gap_eV": 6.44, "zero_point_energy_kJ_per_mol": 1043.7, "entropy_at_298_K_J_per_mol_K": 693, "strongest_harmonic_infrared_bands_[cm⁻¹,km/mol]": [[631, 183], [748, 141], [972, 319], [1223, 361], [3140, 177]], "atoms_Å": "Ga 0.000 0.000 0.000; C -0.562 1.816 0.480; H 0.164 2.564 0.154; H -0.665 1.911 1.563; H -1.525 2.050 0.024; C 1.605 -0.943 0.618; H 2.501 -0.358 0.399; H 1.581 -1.114 1.697; H 1.696 -1.908 0.119; C -3.528 -2.276 0.798; C -2.079 -1.932 1.110; C -2.006 -1.068 2.359; C -1.259 -3.202 1.293; O -1.561 -1.176 0.019; H -3.593 -2.898 -0.099; H -3.978 -2.833 1.621; H -4.108 -1.367 0.632; H -0.969 -0.816 2.596; H -2.422 -1.597 3.219; H -2.564 -0.142 2.216; H -1.297 -3.815 0.392; H -1.642 -3.792 2.127; H -0.215 -2.956 1.496; Ga -1.814 -1.483 -1.894; C -3.408 -0.512 -2.495; H -4.313 -1.069 -2.245; H -3.464 0.464 -2.010; H -3.405 -0.359 -3.576; C -1.284 -3.302 -2.398; H -2.005 -4.044 -2.047; H -0.308 -3.545 -1.976; H -1.220 -3.395 -3.484; C 1.743 0.759 -2.671; C 0.301 0.413 -3.005; C 0.249 -0.472 -4.241; C -0.513 1.681 -3.226; O -0.241 -0.324 -1.912; H 1.793 1.398 -1.786; H 2.212 1.299 -3.495; H 2.318 -0.148 -2.476; H -0.784 -0.725 -4.493; H 0.684 0.040 -5.101; H 0.800 -1.398 -4.070; H -0.493 2.308 -2.334; H -0.109 2.258 -4.060; H -1.552 1.435 -3.448"}}, {"species": "GaMe2(OtBu)", "name": "(tert-butoxo)dimethylgallium", "formula": "C6H15GaO", "spin": "singlet", "starts_relaxed": {"by the learned potential": 32, "by DFT, until clearly higher": 1}, "in_PBE0-D3(BJ)": {"bonds_to_the_centre": [{"ligand": "Me", "count": 1, "distances_Å": {"Ga–C": 1.946}, "bond_order": 0.89, "relaxed_force_constant_N_per_m": 243, "ligand's_intrinsic_charge_e": -0.29}, {"ligand": "Me", "count": 1, "distances_Å": {"Ga–C": 1.956}, "bond_order": 0.86, "relaxed_force_constant_N_per_m": 231, "ligand's_intrinsic_charge_e": -0.3}, {"ligand": "OtBu", "count": 1, "distances_Å": {"Ga–O": 1.79}, "bond_order": 0.87, "relaxed_force_constant_N_per_m": 338, "ligand's_intrinsic_charge_e": -0.42}], "angles_degrees": {"C–Ga–C": [128], "C–Ga–O": [110, 122]}, "centre's_charge_e": {"intrinsic": 1.01, "Bader": 1.47}, "dipole_moment_D": 1.37, "highest_filled_level_eV": -7.32, "orbital_gap_eV": 6.92, "zero_point_energy_kJ_per_mol": 517.8, "entropy_at_298_K_J_per_mol_K": 465, "strongest_harmonic_infrared_bands_[cm⁻¹,km/mol]": [[778, 86], [1015, 144], [1225, 65], [1235, 112], [3131, 146]], "atoms_Å": "Ga 0.000 0.000 0.000; C -1.697 -0.902 0.306; H -1.539 -1.974 0.421; H -2.177 -0.518 1.208; H -2.384 -0.730 -0.525; C 0.299 1.891 -0.403; H 1.204 2.274 0.069; H -0.551 2.492 -0.078; H 0.407 2.019 -1.483; C 3.067 -0.286 -1.345; C 2.741 -0.961 -0.018; C 3.388 -2.339 0.030; C 3.244 -0.114 1.146; O 1.349 -1.172 0.105; H 2.671 -0.880 -2.172; H 4.145 -0.183 -1.482; H 2.627 0.713 -1.393; H 3.015 -2.955 -0.790; H 3.136 -2.836 0.969; H 4.475 -2.271 -0.050; H 2.986 -0.593 2.092; H 2.791 0.879 1.126; H 4.329 0.011 1.107"}}], "notes_on_the_results": {"remarks": ["The dimer is bridged by 2 OtBu."]}, "run_times": ["search over shapes, conformers and spins, with the learned potential OrbMol-v2, 2 runs (23 to 46 atoms): 145 to 1,019 s each on 4 vCPUs (AMD EPYC).", "PBE0-D3(BJ) relaxations and vibrations, in the DFT code (46 atoms): 837 s on 16 vCPUs (AMD EPYC).", "single points in four functionals, with PBE0's charges and bond orders, in the DFT code (46 atoms): 489 s on 16 vCPUs (AMD EPYC).", "PBE0-D3(BJ) relaxations and vibrations, in the DFT code (23 atoms): 225 s on 8 vCPUs (AMD EPYC).", "single points in four functionals, with PBE0's charges and bond orders, in the DFT code (23 atoms): 158 s on 8 vCPUs (AMD EPYC)."]}